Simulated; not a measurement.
{"formula": "K2WBr4F2", "space_group": "C2/m", "property": "a calculation that gave no result", "of": {"calculation": "magnetocrystalline anisotropy", "settings": {"functional": "r2SCAN", "self-consistent": false}}, "method": {"name": "magnetocrystalline anisotropy, for the crystal as relaxed in r²SCAN+U+rVV10 (U = 3 eV on W)", "program": "dft"}, "notes": ["The remaining notes are on the crystal's structure and ground state.", "The magnetic orders were compared without spin–orbit coupling, which is strong on W, and can change which is lowest.", "r²SCAN+U+rVV10 can choose the wrong magnetic order, or give one to a crystal that really has none."], "caution": "The crystal's structure or ground state is in some doubt; see the notes after the results.", "structure": {"cell": {"a": 11.559, "b": 7.354, "c": 7.235, "beta": 129.29}, "sites": [["K", "4i", 0.2534, 0, 0.6965], ["W", "2a", 0, 0, 0], ["Br", "8j", 0.0362, 0.2465, 0.7894], ["F", "4i", 0.2107, 0, 0.2761]], "relaxed_in": "r²SCAN+U+rVV10 (U = 3 eV on W)", "starting_structure": "a calculated one from the Alexandria database"}, "ground_state": {"method": "r²SCAN+U+rVV10", "program": "dft", "energy_above_hull_meV_per_atom": 11, "magnetic_order": "antiferromagnetic"}, "notes_on_the_results": {"notes": ["The anisotropy is not settled, since in r²SCAN the moments shrink to 0.00 μB or less, from 0.86 in the ground state.", "The remaining notes are on the crystal's structure and ground state.", "The crystal's relaxation moved far from the starting structure.", "The lowest calculated mixture of competing phases rests on the fitted energy of W, with which that metal's compounds are usually off by 0.1 eV for each of its atoms, and seldom by over 0.3. Alloys and other metal-rich compounds of W are left out in r²SCAN+U+rVV10, and one of them might lower the mixture.", "The gap in r²SCAN+U+rVV10 may be too narrow, but a U on Mo or W can also open a gap in a crystal that is really a metal."]}, "run_times": {"this_calculation": ["r²SCAN single point with force-theorem magnetic anisotropy, stopped by an error, 2 runs (18 atoms, 24 k-points, spin-polarised): 86 s to 4.1 min each on 16 vCPUs.", "r²SCAN single point, 4 runs (18 atoms, spin-polarised): from 31 s to 97 s (both of those: 24 k-points) on 16 vCPUs (Intel Xeon), summing to 4.5 min.", "Together these used 2.7 vCPU-hours."]}}